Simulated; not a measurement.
{"formula": "SrFeRhP2", "space_group": "I-4m2", "property": "orbital make-up of the electronic states", "method": {"name": "r²SCAN, with Löwdin's projections of the states", "program": "our DFT code", "known_error": "In our tests on 61 crystals, our DFT code and VASP agreed within 0.05 eV on a centre and 1 point on a share nine times in ten, but another choice of orbitals often changes a share by 10 to 60% of itself, and typically moves a centre by 0.1 eV, or by 0.3 for an early metal's d and 0.7 for a metal's p."}, "notes": ["Our DFT code projects the states on free atoms' orbitals, made orthogonal by Löwdin's method, and our own script averages over energy, so counts and shares are approximate.", "A shell's centre is the mean energy of the middle 80% of its filled states, over all its element's atoms, and its marks are the means around their 10% and 90% points. Its count includes its share of the bonds, so a formally empty shell has one too.", "Energies are from the Fermi level, and states are counted down to −12 eV, or −17 for P 3p. A shell may have gaps between its marks, so its centre is a mean and needn't be a level. Weight in a distant band can pull a mark far out, and the centre too.", "Densities of states are of both spins, and are converged to about 5%, except beside narrow peaks and in dips. Those at the Fermi level are averaged over about 0.1 eV, so beside a steep edge they take in its tail.", "The rest of the states lies in shells that aren't named, such as most elements' outer s, or in no orbital, as between the atoms. Most metals' empty p shells aren't projected on, so their neighbours' counts and shares take in part of that weight.", "The empty d shell of Sr is projected on for the shares, and not for the counts.", "The d shell of Sr is wide enough to take in part of the neighbours' states, so its weight at the Fermi level can be too high.", "The remaining notes are on the crystal's structure and ground state.", "r²SCAN puts the magnetic metals Cr, Fe and Co too low in energy beside many of their compounds, so one that has been made can seem unstable, most of all where that element is among its competing phases.", "r²SCAN can give a metal moments that are too large, or that the real one lacks, and can choose the wrong order."], "values": {"filled_shells": {"Fe 3d": {"electrons_per_atom": 6.9, "centre_eV": -2.64, "lower_mark_eV": -4.9, "upper_mark_eV": -0.7}, "Rh 4d": {"electrons_per_atom": 8.4, "centre_eV": -3.65, "lower_mark_eV": -6.1, "upper_mark_eV": -1.2}, "P 3p": {"electrons_per_atom": 3.9, "centre_eV": -4.28, "lower_mark_eV": -6.1, "upper_mark_eV": -1.3}}, "states_at_the_fermi_level_per_eV_per_atom": 0.82, "mean_states_per_eV_per_atom_in_ranges_from_the_fermi_level": {"−1.5 to 0 eV": 0.57, "−0.3 to 0 eV": 0.54, "0 to 0.3 eV": 0.66, "0 to 1.5 eV": 0.55}, "shares_at_the_fermi_level_percent": {"Fe 3d": 40, "Rh 4d": 22, "P 3p": 19, "Sr 4d": 10, "the rest": 8}, "states_at_the_fermi_level_per_eV_per_atom_of_its_element": {"Sr 4d": 0.42, "Fe 3d": 1.65, "Rh 4d": 0.9, "P 3p": 0.4}}, "structure": {"cell": {"a": 3.975, "c": 11.474}, "sites": [["Sr", "2a", 0, 0, 0], ["Fe", "2c", 0, 0.5, 0.25], ["Rh", "2d", 0, 0.5, 0.75], ["P", "4e", 0, 0, 0.3514]], "relaxed_in": "r²SCAN", "starting_structure": "a calculated one from the Open Quantum Materials Database"}, "ground_state": {"method": "r²SCAN", "program": "our DFT code", "energy_above_hull_meV_per_atom": 45, "magnetic_order": "antiferromagnetic"}, "notes_on_the_results": {"notes": ["Within 1.5 eV of the Fermi level the density of states, per eV and atom and averaged over about 0.1 eV, is highest (1.33) at −1.05 eV. It stays above half of that from −1.23 to −0.83 eV. Within 1.5 eV of the Fermi level it is lowest (0.20) at −0.50 eV."]}, "run_times": {"this_property": ["Our DFT code, r²SCAN single point with density of states, 2 runs (10 atoms, 7×7×7 k-mesh, 2,028-point k-mesh for the density of states, spin-polarised): 2.0 min each on 16 vCPUs (AMD EPYC).", "Of these, the runs added for the analysis of the shells (methods run: r²SCAN) used 32 vCPU-minutes.", "Of these, the runs added for the analysis of the Fermi level (methods run: r²SCAN) used 32 vCPU-minutes.", "A calculation may also rest on runs that weren't added for it."]}}